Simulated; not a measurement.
{"formula": "Ti4ZnSn", "space_group": "Pmmn", "property": "electric field gradients and quadrupole couplings", "method": {"name": "r²SCAN", "program": "dft", "known_error": "In our tests on 74 crystals, none a known magnet or with a U, 83 quadrupole couplings lay typically 10% from the measured ones, but small ones can be far off, and in four salts with nearly degenerate d orbitals Fe's Mössbauer splittings were mostly 1.6 to 3 times too large."}, "notes": ["The gradients are for atoms at rest. Vzz is the tensor's principal value of largest size. A coupling is the size of eQVzz/h, for the isotope's tabulated quadrupole moment Q (Stone, IAEA, INDC(NDS)-0833, 2021). A site's number counts its element's sites in the structure's order.", "Spin–orbit coupling is left out, which can move the gradients at and beside Sn. In our tests it moved some heavy elements' by next to nothing, and Bi's in Bi₂Se₃ by over half.", "The gradients are those of the magnetic state, whose order, uneven filling of the orbitals or slight distortion can give a site a gradient or an asymmetry that the structure's symmetry forbids. Where it makes a site's atoms differ, the largest is given. An NQR line leaves out the hyperfine field of that order, which would split it."], "caution": "Some of these results are doubtful; see the notes after them.", "values": {"sites": {"Ti1": {"Vzz_1e21_V_per_m2": 3.58, "asymmetry": 0.7, "isotope": "49Ti", "quadrupole_coupling_size_MHz": 21.4, "highest_NQR_line_MHz": 4.34}, "Ti2": {"Vzz_1e21_V_per_m2": -3.08, "asymmetry": 0.95, "isotope": "49Ti", "quadrupole_coupling_size_MHz": 18.4, "highest_NQR_line_MHz": 3.55}, "Ti3": {"Vzz_1e21_V_per_m2": -2.72, "asymmetry": 0.79, "isotope": "49Ti", "quadrupole_coupling_size_MHz": 16.2, "highest_NQR_line_MHz": 3.25}, "Zn": {"Vzz_1e21_V_per_m2": 1.82, "asymmetry": 0.06, "Vzz_axis": "along c (towards a neighbouring Sn)", "isotope": "67Zn", "quadrupole_coupling_size_MHz": 5.37, "highest_NQR_line_MHz": 1.61}, "Sn": {"Vzz_1e21_V_per_m2": 10.5, "asymmetry": 0.74}}}, "structure": {"origin_choice": 2, "cell": {"a": 4.654, "b": 5.621, "c": 7.934}, "sites": [["Ti", "2a", 0.25, 0.25, 0.0844], ["Ti", "2a", 0.25, 0.25, 0.4171], ["Ti", "4e", 0.25, 0.5054, 0.7621], ["Zn", "2b", 0.25, 0.75, 0.0648], ["Sn", "2b", 0.25, 0.75, 0.3975]], "relaxed_in": "r²SCAN", "starting_structure": "a calculated one from the Alexandria database"}, "ground_state": {"method": "r²SCAN", "program": "dft", "energy_above_hull_meV_per_atom": 101, "magnetic_order": "antiferromagnetic", "kind_of_order_is_decided_in_this_method": false}, "notes_on_the_results": {"notes": ["At Ti1, Ti2, Ti3 and Sn, a coarser mesh of k-points may change the gradient by up to a quarter, or by 0.04 × 10²¹ V/m² where it is small.", "Where the asymmetry is near 1, Vzz's sign and axis say little.", "The remaining notes are on the crystal's structure and ground state.", "The magnetic order is undecided, since the lowest states are too close to rank with confidence. Only some starts reach its moments, and DFT often gives such a metal moments that the real one lacks, so this one's may not be real."]}, "run_times": {"this_property": ["r²SCAN single point with electric field gradients, 2 runs (12 atoms, spin-polarised): 4.1 min (420 k-points) and 6.9 min (864 k-points) on 16 vCPUs (Intel Xeon)."]}}